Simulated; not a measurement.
{"material": "ZrO2 with Al on 6.25% of the cation sites and compensating vacancies on 1.56% of the O sites, as a (111) film at +1% biaxial strain", "wanted": "its permittivity, stiffness and piezoelectric constants", "series": ["Fluorite oxides with 2 Al on cation sites and 1 anion vacancy, in a cell of 32 formula units, as a (111) film at +1% strain: the host changes", "ZrO2 with 2 Al on cation sites and 1 anion vacancy, in a cell of 32 formula units, as a (111) film: the strain changes", "ZrO2 with 2 X on cation sites and 1 anion vacancy, in a cell of 32 formula units, as a (111) film at +1% strain: the element X changes"], "method": "Plane-wave PAW DFT in our DFT code, at 0 K, in a neutral periodic cell of 32 formula units, Zr30Al2O63, with a smooth cutoff centred at 570 eV (510 in HSE06). Structures were searched with the learned potential PET-MAD, and relaxed on the forces of r²SCAN+rVV10. The cations are in one fixed quasi-random arrangement. Vacancies and guest anions are on the lowest sites that a search of each stress-free phase found. The search for the tetragonal phase leans against forms in which Hf and Zr lose their eighth bond, so such a form can lie lower. The film is a bulk cell with no surfaces, whose plane is held at this strain from the same composition's stress-free polar phase (positive is tensile). It can stretch and shear out of that plane. The other phases are clamped to that plane, each in the lowest of the orientations that fit it best. One that wasn't found may last in an orientation that fits less well. Values in r²SCAN, PBEsol and LDA are each relaxed again in that functional, on its own lattice. Gaps are between the last filled and the first empty level on four k-points that include Γ, after a search for lower electronic states, and HSE06's are on the r²SCAN+rVV10 structures. Optical permittivities and Born charges are by perturbation theory, on k-points that our DFT code refines. The ions' harmonic response, the stiffness and the Berry phases are by finite differences on the k-point (¼, ¼, ¼).", "definitions": "Permittivities are relative and at fixed strain, stiffnesses are at fixed field, and piezoelectric constants are the proper ones. All are those of one domain, with no part from moving walls, hopping defects or a change of phase. Axes 1, 2 and 3 are x, y and z, which lie along or near each cell's a, b and c. In the polar phase a is the long axis, and c points along the polarisation as counted from the fluorite structure. The tetragonal phase has a cell like the fluorite's, and its fourfold axis is that of its largest shift, which is usually a. d33f is along the normal of the film, with the plane across it clamped. A mean is a third of the trace. Stiffnesses are the slopes of the stress in the strained state, and C13 is that of σ3. The effective polar frequency is that at which one vibration with all the Born charges' strength would give the ions' part of the permittivity. The shifts are means along axis 3, for a field or a strain along it, and linearity is tested only there. Coordinations are Hoppe's effective ones.", "known_errors": ["Mean errors of r²SCAN+rVV10 against measurements at room temperature, with marks that were set beforehand: monoclinic and polar fluorites' static permittivity, 17% on 4 values (mark 25%); bulk yttria-stabilised zirconia's static permittivity, 21% on 4 values (mark 20%) and 44% on 1 change with doping, which misses; doped tetragonal and cubic films' static permittivity, 41% on 6 values (mark 25%), which misses; yttria-stabilised zirconia's optical permittivity, 9% on 1 value (mark 10%).", "For HfO2 and its alloys alone, the sizes were off by these amounts: static permittivity −31 to +145% (8 values).", "For ZrO2 and its alloys alone, the sizes were off by these amounts: static permittivity −11 to +27% (6 values); optical permittivity +9% (1 value).", "Laboratories differ by up to about half on these permittivities. Stiffnesses, piezoelectric constants, strained films and uncompensated vacancies weren't checked against measurements.", "Against denser k-meshes, in one or two doped cells, the semilocal permittivities, stiffnesses and e33 moved by 0.2% at most, and the shears' e by under 2%, but the one k-point splits tetragonal HfO2's two equal principal values by up to 6%.", "In 16 polar cells VASP, along our DFT code's patterns of shifts, differed on average by 2.9% in the ions' part of ε33, 3.7% in e33 and 0.6% in C33.", "In 3 doped hafnias, the standard deviation between two or three quasi-random arrangements was 0 to 2% in the monoclinic phase's mean static permittivity, 1 to 5% in the polar one's, 18 to 39% in the tetragonal one's and 7 to 43% in e33.", "In 5 doped zirconias, the standard deviation between two or three quasi-random arrangements was 0 to 1% in the monoclinic phase's mean static permittivity, 1 to 10% in the polar one's, 2 to 7% in the tetragonal one's and 3 to 32% in e33."], "doubts": ["Some of these results are doubtful; see the notes after them."], "phases": {"polar orthorhombic (Pca2₁)": {"mean_static_permittivity": {"r²SCAN+rVV10": 28.9, "r²SCAN": 29.4, "PBEsol": 30.3, "LDA": 29.3}, "static_permittivity_normal_to_the_film": {"r²SCAN+rVV10": 30.7, "r²SCAN": 30.9, "PBEsol": 32.7, "LDA": 32.1}, "static_permittivity_11_22_33": {"r²SCAN+rVV10": [21.3, 29.7, 35.5], "r²SCAN": [21.6, 31.2, 35.3], "PBEsol": [22.7, 31.1, 37.1], "LDA": [21.8, 28.9, 37.3]}, "mean_optical_permittivity": {"r²SCAN+rVV10": 4.93, "r²SCAN": 4.9, "PBEsol": 5.38, "LDA": 5.37}, "e33_C_per_m2": {"r²SCAN+rVV10": -1.21, "r²SCAN": -1.1, "PBEsol": -1.24, "LDA": -1.49}, "e31_C_per_m2": {"r²SCAN+rVV10": -1.56, "r²SCAN": -1.88, "PBEsol": -1.56, "LDA": -0.97}, "e32_C_per_m2": {"r²SCAN+rVV10": -1.97, "r²SCAN": -1.9, "PBEsol": -2.02, "LDA": -1.87}, "e15_C_per_m2": {"r²SCAN+rVV10": -0.25, "r²SCAN": -0.33, "PBEsol": -0.28, "LDA": -0.21}, "e24_C_per_m2": {"r²SCAN+rVV10": 1.13, "r²SCAN": 1.12, "PBEsol": 1.1, "LDA": 1.22}, "d33f_pm_per_V": {"r²SCAN+rVV10": -0.7, "r²SCAN": -0.41, "PBEsol": -0.88, "LDA": -0.31}, "C11_C22_C33_GPa": {"r²SCAN+rVV10": [288, 365, 383], "r²SCAN": [264, 359, 379], "PBEsol": [284, 352, 368], "LDA": [315, 377, 384]}, "C23_C13_C12_GPa": {"r²SCAN+rVV10": [127, 89, 109], "r²SCAN": [125, 79, 97], "PBEsol": [123, 89, 109], "LDA": [132, 103, 129]}, "C44_C55_C66_GPa": {"r²SCAN+rVV10": [66, 47, 83], "r²SCAN": [65, 39, 76], "PBEsol": [62, 44, 83], "LDA": [59, 47, 90]}, "gap_eV": {"r²SCAN+rVV10": 3.99, "r²SCAN": 4.02, "PBEsol": 3.54, "LDA": 3.55, "HSE06": 5.1}, "lattice_constants_A": {"r²SCAN+rVV10": [5.287, 5.057, 5.074], "r²SCAN": [5.307, 5.067, 5.087], "PBEsol": [5.269, 5.045, 5.062], "LDA": [5.216, 5.013, 5.022]}, "what_explains_them_in_r²SCAN+rVV10": {"angles_deg": [90.9, 90.8, 90.7], "volume_per_cation_site_A3": 33.9, "density_g_per_cm3": 5.815, "by_element": {"Al": {"coordination": 5.0, "bond_A": 1.904, "bader_charge_e": 2.59, "mean_born_charge_e": 3.37, "shift_against_O_pm_per_MV_per_cm": 1.0, "shift_against_O_pm_per_percent_of_strain": -1.14}, "Zr": {"coordination": 6.5, "bond_A": 2.139, "bader_charge_e": 2.69, "mean_born_charge_e": 5.32, "shift_against_O_pm_per_MV_per_cm": 1.35, "shift_against_O_pm_per_percent_of_strain": -0.91}, "O": {"coordination": 3.2, "bond_A": 2.121, "bader_charge_e": -1.36, "mean_born_charge_e": -2.64}}, "mean_stress_in_the_plane_GPa": 2.4, "anions'_mean_polar_shift_A": 0.219, "vacancies'_and_guest_anions'_sites": [{"what": "anion vacancy", "bonded_sites": ["Al", "Zr", "Zr"], "nearest_dopant_A": 2.2}], "effective_polar_frequency_per_cm": 276, "ions'_part_of_the_permittivity_33": {"linear": 30.6, "between fields of ±1 MV/cm": 30.8}, "with_the_ions_clamped": {"e33_C_per_m2": 0.55, "C33_GPa": 428}, "ions'_part_of_e33_C_per_m2": {"linear": -1.76, "between strains of ±0.5%": -1.77}}}, "tetragonal (P4₂/nmc)": {"orientation": "It has its fourfold axis at about 55° to the film's normal.", "mean_static_permittivity": {"r²SCAN+rVV10": 54.6, "r²SCAN": 51.4, "PBEsol": 45.8, "LDA": 48.7}, "static_permittivity_normal_to_the_film": {"r²SCAN+rVV10": 38.0, "r²SCAN": 43.8, "PBEsol": 38.8, "LDA": 40.2}, "static_permittivity's_principal_values": {"r²SCAN+rVV10": [19.3, 50.3, 94.0], "r²SCAN": [19.3, 58.1, 76.7], "PBEsol": [21.2, 49.3, 66.8], "LDA": [21.3, 50.6, 74.3]}, "mean_optical_permittivity": {"r²SCAN+rVV10": 4.96, "r²SCAN": 4.92, "PBEsol": 5.41, "LDA": 5.42}, "gap_eV": {"r²SCAN+rVV10": 4.37, "r²SCAN": 4.38, "PBEsol": 3.89, "LDA": 3.94, "HSE06": 5.48}, "lattice_constants_A": {"r²SCAN+rVV10": [5.22, 5.078, 5.082], "r²SCAN": [5.239, 5.088, 5.092], "PBEsol": [5.198, 5.068, 5.07], "LDA": [5.137, 5.03, 5.039]}, "share_of_Hf_and_Zr_with_eight_bonds_of_those_that_vacancies_allow": {"r²SCAN+rVV10": 0.88, "r²SCAN": 0.69, "PBEsol": 0.76, "LDA": 0.95}, "what_explains_them_in_r²SCAN+rVV10": {"angles_deg": [90.6, 91.4, 91.2], "volume_per_cation_site_A3": 33.66, "density_g_per_cm3": 5.856, "by_element": {"Al": {"coordination": 4.0, "bond_A": 1.835, "bader_charge_e": 2.58, "mean_born_charge_e": 3.21, "shift_against_O_pm_per_MV_per_cm": 0.96}, "Zr": {"coordination": 6.3, "bond_A": 2.141, "bader_charge_e": 2.69, "mean_born_charge_e": 5.36, "shift_against_O_pm_per_MV_per_cm": 3.19}, "O": {"coordination": 3.0, "bond_A": 2.112, "bader_charge_e": -1.36, "mean_born_charge_e": -2.65}}, "mean_stress_in_the_plane_GPa": 2.4, "anions'_mean_tetragonal_shift_along_a_b_c_A": [0.3, 0.0, 0.05], "vacancies'_and_guest_anions'_sites": [{"what": "anion vacancy", "bonded_sites": ["Al", "Zr", "Zr", "Zr"], "nearest_dopant_A": 2.4}], "effective_polar_frequency_per_cm": 192, "ions'_part_of_the_permittivity_33": {"linear": 70.3, "between fields of ±1 MV/cm": 71.6}}}, "monoclinic (P2₁/c)": {"not_found": "It relaxed to a structure nearer to the tetragonal phase. It ended 0.31 Å rms from the pure tetragonal phase, with 0 atoms over 0.7 Å from its sites, and 11% of the way to the antipolar phase."}}, "changes": {"from": "ZrO2 with Al on 6.25% of the cation sites and compensating vacancies on 1.56% of the O sites, as a (111) film at 0% biaxial strain", "the polar phase's static permittivity normal to the film": {"r²SCAN+rVV10": 0.0, "r²SCAN": 0.3, "PBEsol": -0.6, "LDA": -0.4, "methods_agree_on_the_sign": "too close to tell"}, "the polar phase's e33, in C/m²": {"r²SCAN+rVV10": 0.3, "r²SCAN": 0.05, "PBEsol": 0.37, "LDA": 0.43, "methods_agree_on_the_sign": "yes"}, "the polar phase's d33 with its plane clamped, in pm/V": {"r²SCAN+rVV10": 2.89, "r²SCAN": 2.58, "PBEsol": 3.29, "LDA": 3.63, "methods_agree_on_the_sign": "yes"}, "the tetragonal phase's static permittivity normal to the film, with its fourfold axis at about 55° to the film's normal": {"r²SCAN+rVV10": 1.6, "r²SCAN": 9.7, "PBEsol": 0.8, "LDA": 3.6, "methods_agree_on_the_sign": "yes"}}, "r²SCAN+rVV10_structure_of_the_polar_phase": {"cell_A": [[10.572, -0.075, -0.092], [-0.046, 10.113, -0.092], [-0.046, -0.075, 10.148]], "fractional_positions": {"Al": "0.9953 0.9962 0.9902; 0.7821 0.5076 0.7314", "Zr": "0.9873 0.9924 0.4991; 0.0122 0.7628 0.7557; 0.0140 0.7657 0.2393; 0.9761 0.4908 0.9930; 0.9900 0.4967 0.4977; 0.0004 0.2489 0.7465; 0.0168 0.2530 0.2486; 0.7659 0.9924 0.7576; 0.7590 0.9888 0.2572; 0.7357 0.7443 0.9838; 0.7366 0.7579 0.5027; 0.7681 0.4926 0.2551; 0.7256 0.2748 0.9849; 0.7401 0.2685 0.5138; 0.4924 0.9896 0.0030; 0.4869 0.9915 0.5042; 0.5126 0.7495 0.7484; 0.5180 0.7522 0.2481; 0.4747 0.4881 0.0060; 0.4875 0.4921 0.5056; 0.5072 0.2545 0.7476; 0.5224 0.2571 0.2564; 0.2648 0.9919 0.7571; 0.2699 0.9932 0.2515; 0.2377 0.7560 0.0023; 0.2342 0.7589 0.5014; 0.2575 0.4941 0.7511; 0.2637 0.4891 0.2552; 0.2275 0.2500 0.0012; 0.2377 0.2586 0.5039", "O": "0.8632 0.8575 0.8727; 0.8867 0.8652 0.6233; 0.8612 0.8565 0.3702; 0.9034 0.9107 0.1190; 0.9246 0.5988 0.8216; 0.8188 0.5969 0.5747; 0.9346 0.5964 0.3223; 0.8199 0.5973 0.0829; 0.8360 0.3817 0.8624; 0.8913 0.3725 0.6261; 0.8665 0.3592 0.3748; 0.8808 0.3428 0.1155; 0.9143 0.1079 0.8727; 0.8354 0.1140 0.6070; 0.9257 0.0970 0.3307; 0.6118 0.8835 0.8730; 0.6386 0.8986 0.6239; 0.6147 0.8936 0.3728; 0.6504 0.8808 0.1213; 0.6813 0.6407 0.8135; 0.5660 0.6655 0.5675; 0.6822 0.6552 0.3256; 0.5668 0.6542 0.0695; 0.5862 0.3722 0.8902; 0.6460 0.4037 0.6423; 0.6178 0.3926 0.3841; 0.6330 0.3949 0.1302; 0.6703 0.1487 0.8307; 0.5747 0.1624 0.5763; 0.6864 0.1563 0.3387; 0.6051 0.1379 0.0939; 0.3623 0.8572 0.8773; 0.3865 0.8599 0.6279; 0.3646 0.8582 0.3768; 0.3987 0.8601 0.1259; 0.4259 0.5923 0.8283; 0.3193 0.5952 0.5760; 0.4333 0.5896 0.3245; 0.3131 0.5907 0.0804; 0.3432 0.3608 0.8773; 0.3865 0.3628 0.6284; 0.3673 0.3567 0.3795; 0.3854 0.3502 0.1292; 0.4277 0.0962 0.8364; 0.3264 0.0987 0.5845; 0.4359 0.0945 0.3300; 0.3278 0.0936 0.0773; 0.1072 0.9015 0.8883; 0.1365 0.8958 0.6295; 0.1120 0.8936 0.3777; 0.1549 0.8762 0.1361; 0.1766 0.6608 0.8248; 0.0694 0.6613 0.5778; 0.1792 0.6561 0.3254; 0.0618 0.6586 0.0671; 0.0946 0.3856 0.8716; 0.1363 0.3919 0.6232; 0.1167 0.3910 0.3743; 0.1326 0.3871 0.1231; 0.1710 0.1543 0.8231; 0.0726 0.1561 0.5765; 0.1822 0.1556 0.3283; 0.0679 0.1361 0.0814"}}, "notes_on_the_results": {"doubts": ["In r²SCAN and PBEsol the tetragonal cell has distorted with the cell's own period, and only 69 to 76% of the Hf and Zr that could have eight bonds keep them. That can halve its permittivity. The other methods are in a less distorted form."]}, "run_times": ["one phase's search with PET-MAD, and its r²SCAN+rVV10 relaxations in our DFT code, 6 runs (95 atoms): 612 to 2,609 s each on 4 vCPUs (AMD EPYC).", "one phase's r²SCAN+rVV10 relaxations in our DFT code as a clamped film, with starts and steps from PET-MAD, 3 runs (95 atoms): 201 to 639 s each on 8 vCPUs (AMD EPYC, Intel Xeon).", "r²SCAN+rVV10 relaxations and responses to fields and strains, for 2 phases, in our DFT code (95 atoms): 4,152 s on 16 vCPUs (AMD EPYC).", "the phases relaxed again in r²SCAN, in our DFT code, with steps from PET-MAD (95 atoms): 310 s on 8 vCPUs (Intel Xeon).", "r²SCAN relaxations and responses to fields and strains, for 2 phases, in our DFT code (95 atoms): 2,265 s on 16 vCPUs (AMD EPYC 9755).", "the phases relaxed again in PBEsol, in our DFT code, with steps from PET-MAD (95 atoms): 114 s on 8 vCPUs (AMD EPYC).", "PBEsol relaxations and responses to fields and strains, for 2 phases, in our DFT code (95 atoms): 1,191 s on 16 vCPUs (Intel Xeon 6975P-C).", "the phases relaxed again in LDA, in our DFT code, with steps from PET-MAD (95 atoms): 195 s on 8 vCPUs (Intel Xeon).", "LDA relaxations and responses to fields and strains, for 2 phases, in our DFT code (95 atoms): 971 s on 16 vCPUs (Intel Xeon).", "HSE06 single points in our DFT code, with a search for lower electronic states (95 atoms): 479 s on 16 vCPUs (Intel Xeon)."]}